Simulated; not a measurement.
{"formula": "KNbS6", "space_group": "Cc", "property": "relaxed structure and formation energy", "method": {"name": "r²SCAN", "program": "dft", "known_error": "On compounds other than oxides and halides in our tests, it missed measured formation enthalpies by 0.06 eV per atom and volumes by 1.6% on average. Its competing phases and elements may have used any of our builds. Put on one zero, their energies agreed within 0.13 meV per atom in nine of ten, but about one magnetic run in fifty ended in another state."}, "notes": ["A learned potential took the relaxation's first steps, and DFT finished it. No distortion of lower symmetry was looked for, except any that an order of spins or orbitals brings, so the crystal may be unstable against one.", "The hull is built from a list of measured and predicted phases of these elements, in the same method. Most of those were relaxed by a learned potential and then loosely by DFT, which in a few left the potential's cell as it was.", "In our tests the cohesive energies of 22 transition metals missed by 0.4 eV per atom on average, and a compound carries its elements' errors in proportion.", "A label such as S1 counts that element's sites, in the structure's order.", "The formation energy is relative to bcc K, bcc Nb and orthorhombic S₈.", "Our list of phases has no other structure of this formula, so none was compared.", "The gap in r²SCAN is typically 20 to 30% too narrow, by our tests."], "structure": {"cell": {"a": 7.927, "b": 13.702, "c": 7.268, "beta": 93.26}, "sites": [["K", "4a", 0, 0.1694, 0], ["Nb", "4a", 0.0043, 0.4856, 0.7302], ["S", "4a", 0.0989, 0.3156, 0.6456], ["S", "4a", 0.1918, 0.371, 0.1882], ["S", "4a", 0.1982, 0.0284, 0.307], ["S", "4a", 0.2424, 0.4753, 0.9953], ["S", "4a", 0.3611, 0.1021, 0.4872], ["S", "4a", 0.4118, 0.1275, 0.9694]], "relaxed_in": "r²SCAN", "before_relaxation": {"source": "a guess, made by putting other elements into another crystal's structure, and relaxing or resizing it with learned potentials", "space_group": "Cc", "cell": {"a": 7.959, "b": 13.788, "c": 7.167, "beta": 93.48}, "sites": [["K", "4a", 0, 0.1693, 0], ["Nb", "4a", 0.0072, 0.4874, 0.7256], ["S", "4a", 0.1047, 0.3163, 0.6469], ["S", "4a", 0.1925, 0.3693, 0.1814], ["S", "4a", 0.1995, 0.0239, 0.303], ["S", "4a", 0.2427, 0.4758, 0.9915], ["S", "4a", 0.3621, 0.1013, 0.4792], ["S", "4a", 0.4152, 0.1275, 0.9699]]}}, "values": {"formation_energy_eV_per_atom": -0.831, "energy_above_hull_meV_per_atom": 0, "cohesive_energy_eV_per_atom": 3.96, "band_gap_eV": 1.97, "gap_is_direct": false, "least_direct_gap_eV": 2.01, "density_g_per_cm3": 2.73, "volume_Å3_per_atom": 24.63, "magnetic_order": "none", "dimensions_of_bonding": 3, "is_polar": true, "nearest_neighbours_Å": {"S–S": 2.05, "Nb–S": 2.49, "K–S": 3.28}, "neighbours": {"K": "9 S at 3.28 to 3.47 Å", "Nb": "9 S at 2.49 to 2.74 Å", "S1, S2 and S3": "1 S at 2.05 to 2.06 Å, 1 Nb at 2.49 to 2.53 Å (S–S–Nb 66 to 71°) and 2 K at 3.28 to 3.47 Å", "S4, S5 and S6": "1 S at 2.05 to 2.06 Å, 2 Nb at 2.52 to 2.74 Å and 1 K at 3.32 to 3.35 Å"}, "shortest_distances_of_other_pairs_Å": {"Nb–Nb": 3.66}, "lowest_mixture_of_other_formulas": [{"formula": "KNbS5", "space_group": "P2_1/c", "share_of_atoms": 0.875, "formation_energy_eV_per_atom": -0.948, "structure_is_by_analogy": true}, {"formula": "S", "share_of_atoms": 0.125}], "energy_above_that_mixture_meV_per_atom": -1}, "notes_on_the_results": {"notes": ["Through its 9 S, Nb shares faces with 2 Nb. That count leaves out K.", "The relaxed crystal is itself among the listed phases, one built by analogy with a form of NaNbS₆.", "No moments survive from a start with parallel spins.", "The band gap is indirect, from a point near k = (0.46, 0, −0.05) to a point near k = (0.22, 0, 0.18). At their nearest, the two edges' k-points lie 0.27 Å⁻¹ apart. The least direct gap lies at a point near k = (0.47, 0.04, 0.05). Here k is in the reciprocal axes of the conventional cell."]}, "run_times": {"relaxation_and_ground_state": ["The learned potential PET-MAD, first guess at the structure, which DFT may not use (16 atoms): 11 s on 4 vCPUs (AMD EPYC).", "r²SCAN single point (16 atoms, 30 k-points, spin-polarised): 19 s on 4 vCPUs (AMD EPYC).", "r²SCAN single point (16 atoms, 96 k-points): 9 s on 16 vCPUs (AMD EPYC).", "r²SCAN relaxation (16 atoms, 30 k-points, 7 steps): 22 s on 16 vCPUs (Intel Xeon).", "r²SCAN single point with band energies, 2 runs (16 atoms, 30 k-points): 15 s (bands at 45 k-points) and 16 s (bands at 82 k-points) on 16 vCPUs (AMD EPYC).", "r²SCAN single point with band energies (16 atoms, 30 k-points, bands at 15 k-points): 15 s on 4 vCPUs (AMD EPYC).", "Together these used 20 vCPU-minutes."]}}